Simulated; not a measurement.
{"material": "amorphous As₁₆S₈₄", "family": "infrared chalcogenide glasses", "design": {"base": "S", "second": "As", "second_percent": 16, "third": null, "third_percent": 0, "fourth": null, "fourth_percent": 0}, "nominal_atomic_percent": {"As": 16.0, "S": 84.0}, "method": "One cell of this glass, which learned potentials quenched from the melt and DFT then relaxed. One cell's values scatter about the glass's. The melts were cooled under a load, which was chosen to bring six trial glasses near their measured densities. So fast a quench leaves more disorder than a real glass has, and the composition may really crystallise or unmix. VASP then calculated the cells in r²SCAN+rVV10 at one k-point, without spin. A cell counts as relaxed if no force is over 0.15 eV/Å. A learned potential proposes how the ions follow a strain or a field, and directions in which it slides are pinned. That can leave one cell's modulus a fifth too high. The moduli are Voigt's averages, an upper bound. Neighbours are counted within 0.4 Å of the sum of their covalent radii but not across four-membered rings, and their means are over the atoms. The mean bond length averages each kind of bond's median. The formation energy is from the elements' crystals and molecules, whose runs had their own cutoff and k-meshes, with no correction. The electrons' responses are plain r²SCAN's. The spectrum is of independent electrons on a finer mesh, with the empty bands raised by HSE06's shift. Tauc's line is fitted where α is 100,000 to 400,000 per cm. The index is at 1550 nm, from that spectrum alone. The index leaves out the defects' absorption, below the Tauc gap or under 0.25 eV in r²SCAN. A nearly gapless cell's index can be a fifth from the others'.", "check_against_measurements": {"summary": "Against measurements on chalcogenide films and glasses, this method's mean error, and its root-mean-square error in a change, were: density 3% low and 4% (32 cases, and 1 with no value); Young's modulus 14% low and 20% (32 cases); index 7% high and 11% (18 cases); dielectric constant κ 4% high and 24% (8 cases, and 2 with no value); Tauc gap 22% low and 29% (27 cases). Over amorphous materials of all sorts, they were 1% high and 2% for 50 bond lengths, and 1% high and 13% for 53 coordination numbers. Between like materials the Tauc gap did no better than predicting no change. There were too few cases to judge dielectric constant κ. No formation energy or thermal conductivity was compared.", "properties": {"density": {"bar": "met", "least_change_taken_as_resolved": "10%"}, "Young's modulus": {"bar": "missed, with an error in a change of 20%, against a bar of 13% and 44% for predicting no change", "least_change_taken_as_resolved": "22%"}, "refractive index": {"bar": "missed, with an error in a change of 11%, against a bar of 3.5% and 22% for predicting no change", "least_change_taken_as_resolved": "13%"}, "mean bond length": {"bar": "missed, with an error in a change of 2.7% among films, against a bar of 2% and 22% for predicting no change", "least_change_taken_as_resolved": "4%"}, "mean coordination number": {"bar": "missed, with an error in a change of 13% (15% among films), against a bar of 10% and 69% for predicting no change", "least_change_taken_as_resolved": "17%"}}, "failed": {"Tauc gap, between like materials": "an error in a change of 29%, against a bar of 9% and 24% for predicting no change"}}, "atoms_in_the_cell": {"As": 16, "S": 84}, "density_g_per_cm3": 2.327, "youngs_modulus_gpa": 8.652, "mean_coordination": 2.16, "mean_bond_length_angstrom": 2.155, "formation_energy_ev_per_atom": 0.017, "static_dielectric_constant": 5.317, "refractive_index": 2.131, "tauc_gap_ev": 2.506, "bulk_modulus_gpa": 6.759, "shear_modulus_gpa": 3.362, "electronic_dielectric_constant": 4.65, "hse06_gap_between_levels_at_gamma_ev": 2.771, "failures": [], "structure_from_the_learned_potential": {"cubic_cell_side_angstrom": 13.772, "positions_angstrom": {"As": [[11.418, 2.865, 9.698], [1.917, 4.525, 9.418], [6.51, 3.027, 2.552], [13.741, 0.4, 11.985], [0.163, 13.052, 1.625], [11.017, 5.034, 2.119], [4.08, 3.438, 0.026], [7.009, 2.889, 9.16], [9.213, 10.358, 11.806], [3.478, 0.309, 10.046], [12.14, 7.881, 0.072], [11.177, 8.983, 3.869], [1.941, 8.54, 3.855], [1.347, 6.547, 6.657], [4.778, 12.073, 2.876], [0.377, 13.332, 8.632]], "S": [[7.367, 6.015, 10.334], [7.746, 4.806, 1.845], [13.14, 2.244, 2.898], [12.486, 6.227, 12.291], [3.506, 3.02, 4.504], [11.678, 2.756, 12.839], [13.228, 5.195, 1.675], [2.16, 9.073, 0.662], [3.592, 8.94, 11.436], [2.393, 1.478, 3.905], [9.853, 12.066, 2.732], [9.021, 12.431, 10.905], [11.953, 13.348, 6.007], [12.212, 9.516, 5.855], [13.706, 11.933, 12.129], [7.358, 7.798, 2.589], [3.005, 10.842, 0.234], [4.534, 0.28, 1.724], [1.183, 12.172, 6.859], [1.444, 6.578, 10.329], [10.082, 3.513, 8.002], [2.366, 3.903, 1.457], [11.651, 11.149, 3.129], [0.021, 4.295, 8.132], [3.068, 7.324, 5.37], [7.944, 9.672, 3.151], [10.2, 3.371, 11.552], [3.383, 4.636, 3.021], [2.956, 11.649, 7.764], [12.413, 4.731, 5.238], [6.12, 4.519, 5.533], [13.599, 7.179, 1.663], [0.543, 5.356, 4.822], [6.459, 10.79, 9.606], [5.73, 6.436, 13.623], [9.125, 9.408, 4.787], [10.252, 12.516, 6.82], [6.789, 6.466, 5.536], [8.645, 2.094, 7.773], [7.053, 1.672, 12.717], [4.334, 5.376, 12.594], [2.079, 9.835, 10.332], [10.875, 12.592, 10.057], [6.952, 12.342, 5.453], [5.869, 7.358, 3.926], [2.666, 2.798, 12.148], [6.382, 13.496, 12.736], [2.688, 9.711, 8.373], [12.68, 0.861, 7.419], [9.386, 12.203, 0.775], [0.443, 1.711, 4.584], [3.301, 8.081, 2.066], [12.106, 7.789, 6.973], [7.466, 10.125, 7.826], [2.98, 10.313, 4.795], [4.484, 10.374, 12.524], [7.978, 1.313, 2.126], [0.767, 6.082, 12.202], [5.263, 13.229, 4.82], [12.132, 0.6, 2.306], [2.602, 11.825, 3.458], [4.482, 13.613, 13.519], [6.244, 10.502, 6.314], [4.17, 2.335, 10.832], [1.115, 0.645, 0.146], [1.922, 1.227, 8.678], [12.348, 4.913, 9.423], [9.809, 8.049, 9.324], [9.41, 6.374, 10.433], [7.46, 3.278, 4.6], [5.274, 0.244, 8.622], [7.193, 9.513, 10.953], [12.878, 11.589, 0.194], [11.611, 0.699, 12.695], [8.218, 10.609, 0.063], [10.341, 6.902, 1.0], [10.955, 11.387, 8.392], [11.052, 5.916, 4.281], [6.926, 5.098, 8.557], [3.007, 5.301, 7.63], [10.138, 7.393, 7.385], [5.393, 2.084, 7.746], [8.645, 1.768, 0.267], [7.387, 5.176, 13.646]]}}, "structure_relaxed_by_dft": {"cubic_cell_side_angstrom": 14.056, "positions_angstrom": {"As": [[11.653, 3.126, 9.867], [1.712, 4.736, 9.59], [6.769, 3.114, 2.449], [13.711, 0.675, 12.229], [0.561, 13.818, 1.562], [11.426, 4.904, 2.271], [4.317, 3.709, 13.971], [7.292, 2.904, 9.226], [9.153, 10.488, 12.178], [3.524, 0.664, 10.264], [12.6, 7.742, 0.251], [11.331, 9.222, 4.056], [2.171, 8.668, 3.983], [1.431, 6.715, 6.746], [4.748, 12.352, 2.919], [0.535, 13.696, 8.794]], "S": [[7.536, 6.064, 10.475], [8.196, 4.648, 1.57], [13.315, 2.11, 3.572], [12.864, 6.151, 12.684], [3.716, 3.031, 4.316], [11.534, 2.829, 13.102], [13.609, 4.959, 1.769], [2.226, 9.036, 0.776], [3.423, 9.202, 11.598], [2.435, 1.552, 3.912], [10.039, 12.244, 2.793], [9.328, 12.528, 11.218], [12.169, 13.538, 6.398], [12.375, 9.651, 6.069], [0.117, 12.535, 12.524], [7.789, 7.691, 2.726], [2.891, 10.881, 0.279], [4.478, 0.284, 1.764], [1.422, 12.684, 6.953], [1.321, 6.794, 10.527], [10.308, 3.689, 8.116], [2.529, 3.979, 1.33], [11.835, 11.349, 3.255], [13.901, 4.629, 8.269], [3.238, 7.393, 5.501], [8.232, 9.646, 3.14], [10.216, 3.369, 11.619], [3.337, 4.708, 3.011], [3.09, 12.018, 7.93], [12.786, 4.844, 5.355], [6.463, 4.383, 5.533], [14.03, 6.942, 1.807], [0.647, 5.484, 4.949], [6.564, 11.27, 9.867], [6.176, 6.585, 13.934], [9.273, 9.66, 4.9], [10.494, 12.735, 7.26], [7.04, 6.342, 5.585], [8.945, 2.232, 7.776], [6.82, 1.534, 12.813], [4.57, 5.751, 12.977], [1.996, 10.132, 10.426], [11.224, 12.379, 10.455], [7.009, 12.481, 5.417], [6.194, 7.228, 3.925], [2.903, 3.253, 12.241], [5.971, 13.719, 12.848], [2.682, 10.078, 8.495], [12.938, 0.845, 7.721], [9.67, 12.38, 0.801], [0.66, 1.682, 5.008], [3.486, 8.191, 2.172], [12.14, 7.877, 7.083], [7.603, 10.636, 8.067], [3.162, 10.494, 4.899], [4.332, 10.525, 12.836], [7.937, 1.186, 1.915], [0.848, 6.194, 12.43], [5.34, 13.476, 4.859], [12.712, 0.379, 2.684], [2.603, 11.999, 3.619], [4.172, 13.983, 13.842], [6.385, 10.743, 6.493], [4.257, 2.756, 10.788], [0.834, 1.338, 14.04], [1.899, 1.451, 8.87], [12.47, 5.234, 9.581], [9.894, 8.232, 9.564], [9.554, 6.491, 10.593], [7.809, 3.244, 4.47], [5.281, 0.339, 8.815], [7.09, 9.856, 11.178], [13.474, 12.21, 0.349], [11.617, 0.776, 13.131], [8.172, 11.09, 0.091], [10.75, 6.712, 1.037], [11.153, 11.379, 8.661], [11.468, 5.99, 4.324], [7.126, 5.122, 8.7], [2.923, 5.324, 7.796], [10.15, 7.71, 7.585], [5.639, 2.103, 7.86], [8.472, 1.493, 14.047], [7.666, 5.135, 13.724]]}}, "run_times": ["melt and quench on a learned NEP in LAMMPS, and an anneal on PET-MAD-S 1.6, 6 runs (100 atoms): 1,022 to 1,259 s each on 4 vCPUs (AMD EPYC).", "r²SCAN+rVV10 relaxation in VASP, 6 runs (100 atoms): 494 to 1,982 s each on 16 vCPUs (AMD EPYC, Intel Xeon).", "r²SCAN response to a field in VASP, 3 runs (100 atoms): 976 to 1,517 s each on 16 vCPUs (Intel Xeon).", "r²SCAN+rVV10 force constants in VASP, 3 runs (100 atoms): 447 to 1,111 s each on 16 vCPUs (AMD EPYC, Intel Xeon).", "r²SCAN+rVV10 elastic constants in VASP, 6 runs (100 atoms): 842 to 1,255 s each on 16 vCPUs (AMD EPYC, Intel Xeon).", "HSE06 levels in VASP, 4 runs (100 atoms): 132 to 200 s each on 16 vCPUs (AMD EPYC, Intel Xeon).", "r²SCAN optical spectrum in VASP, 4 runs (100 atoms): 336 to 637 s each on 16 vCPUs (AMD EPYC, Intel Xeon).", "r²SCAN response to a field in VASP, with no result: 2,936 s on 16 vCPUs (Intel Xeon)."]}